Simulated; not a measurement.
{"formula": "Cs2TlIrI6", "space_group": "Fm-3m", "property": "refractive index and optical absorption", "method": {"name": "r²SCAN with spin–orbit coupling, by independent particles, with the shift that would give HSE06's gap without the coupling, and without excitons, local fields or phonons", "program": "dft", "known_error": "In our tests it missed 15 measured gaps of compounds of Tl, Pb or Bi by 0.4 eV on average, mostly too low, and eight refractive indices were 4% too high."}, "notes": ["Each transition is smeared by 0.1 eV, which limits how well an onset is placed.", "In our tests on five halides of Tl or Pb, HSE06's gap with the coupling was 0.4 to 1.0 eV narrower than the measured one.", "The remaining notes are on the crystal's structure and ground state.", "In our tests on compounds of Rh, Ir, Pd, Pt or Au with oxygen or a halogen, the gap in r²SCAN+rVV10 was typically 30 to 50% narrower than HSE06's, which may itself be too wide.", "With spin–orbit coupling a gap in r²SCAN+rVV10 is usually too narrow, so it needn't be nearer the real one than the gap without."], "caution": "Some of these results are doubtful; see the notes after them.", "structure": {"cell": {"a": 11.817}, "sites": [["Cs", "8c", 0.25, 0.25, 0.25], ["Tl", "4a", 0, 0, 0], ["Ir", "4b", 0.5, 0.5, 0.5], ["I", "24e", 0.2728, 0, 0]], "relaxed_in": "r²SCAN+rVV10", "starting_structure": "a calculated one from the Alexandria database"}, "values": {"refractive_index_at_long_wavelengths": 2.47, "electronic_permittivity": 6.09, "refractive_index_at_589_nm": 3.29, "abbe_number": null, "onset_of_direct_absorption_at_1_per_μm_eV": 1.91, "onset_above_band_gap_eV": 0.13, "onset_of_direct_absorption_at_10_per_μm_eV": 2.22, "direct_absorption_at_589_nm_per_μm": 3.3, "efficiency_of_an_ideal_solar_cell_0.5_μm_thick_by_direct_absorption_percent": 22.9}, "ground_state": {"method": "r²SCAN+rVV10", "program": "dft", "energy_above_hull_meV_per_atom": 41, "magnetic_order": "none"}, "notes_on_the_results": {"notes": ["Every transition is moved up by 0.58 eV, which without the coupling would make the least direct gap 2.27 eV, as in HSE06. The coupling narrows r²SCAN's least direct gap by 0.44 eV, to 1.26 eV, which the shift makes 1.84 eV. It narrows r²SCAN's band gap by 0.47 eV, and the same change turns the 2.25 eV in HSE06 into 1.78 eV.", "The absorption at 589 nm is rough: near that height above the edge, a sum on this k-mesh without the coupling is up to 30% off the converged absorption. The absorption that is given below without the coupling is the converged one.", "Up to 9 eV, the mean ε₂, smoothed by 0.1 eV, has peaks of 8.3 at 2.7 eV, 3.3 at 5.0 eV and 5.0 at 7.3 eV.", "Light of 589 nm lies above the direct gap, so the index there is the real part of a complex one, which we haven't tested and which can change fast with the wavelength. The index rises by 0.1370 from 656 to 486 nm, for an Abbe number of 16.8, which doesn't count, since the crystal absorbs at or near those wavelengths.", "Sunlight (AM1.5G) offers 20.1 mA/cm² above the band gap of 1.78 eV, of which a film 500 nm thick on a mirror, with no reflection at its front, absorbs 16.8 by direct transitions. With only the radiative loss of a perfect absorber with that gap, a film's efficiency would be 22.9%.", "Without the coupling, by the same functional and shift, absorption would reach 1 per μm at 2.27 eV, which is 0.02 eV above its band gap of 2.25 eV; the index at 589 nm would be 2.91; a film's efficiency would be 16.4%."]}, "run_times": {"this_property": ["r²SCAN single point, 2 runs (10 atoms): 7 s (3×3×3 k-mesh) and 9 s (5×5×5 k-mesh) on 4 vCPUs (Intel Xeon).", "r²SCAN single point with band energies, 4 runs (10 atoms, 3×3×3 k-mesh): from 10 s (bands at 15 k-points) to 17 s (bands at 37 k-points) on 4 vCPUs (Intel Xeon), summing to 53 s.", "HSE06 single point with band energies (10 atoms, 3×3×3 k-mesh, bands at 5 k-points): 23 s on 16 vCPUs (Intel Xeon).", "r²SCAN+SOC single point with band energies (10 atoms, 3×3×3 k-mesh, with a search for the band edges over many further k-points): 15 s on 16 vCPUs (Intel Xeon).", "r²SCAN+SOC single point with independent-particle optics (10 atoms, 4×4×4 k-mesh, 20×20×20 k-mesh for the optics, 298 bands): 18 min on 16 vCPUs (Intel Xeon).", "r²SCAN single point with independent-particle optics (10 atoms, 4×4×4 k-mesh, 20×20×20 k-mesh for the optics, 149 bands): 76 s on 16 vCPUs (Intel Xeon).", "r²SCAN single point with independent-particle optics (10 atoms, 4×4×4 k-mesh, 149 bands, k·p interpolation between the k-points): 46 s on 4 vCPUs (Intel Xeon).", "Together these used 5.3 vCPU-hours."]}}